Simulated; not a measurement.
{"formula": "BaNbV2O8", "space_group": "C2/m", "property": "a calculation that gave no result", "of": {"calculation": "magnetocrystalline anisotropy", "settings": {"functional": "r2SCAN", "self-consistent": false}}, "method": {"name": "magnetocrystalline anisotropy, for the crystal as relaxed in r²SCAN+U (U = 1 eV on V)", "program": "dft"}, "notes": ["The remaining notes are on the crystal's structure and ground state.", "r²SCAN+U can choose the wrong magnetic order, or give one to a crystal that really has none."], "caution": "The crystal's structure or ground state is in some doubt; see the notes after the results.", "structure": {"cell": {"a": 8.915, "b": 5.704, "c": 7.628, "beta": 92.72}, "sites": [["Ba", "2a", 0, 0, 0], ["Nb", "2c", 0, 0, 0.5], ["V", "4i", 0.3655, 0, 0.7203], ["O", "4i", 0.2157, 0, 0.5702], ["O", "4i", 0.3112, 0, 0.9251], ["O", "8j", 0.0311, 0.2403, 0.3142]], "relaxed_in": "r²SCAN+U (U = 1 eV on V)", "starting_structure": "a calculated one from the Open Quantum Materials Database"}, "ground_state": {"method": "r²SCAN+U", "program": "dft", "energy_above_hull_meV_per_atom": 65, "magnetic_order": "ferromagnetic", "kind_of_order_is_decided_in_this_method": false}, "notes_on_the_results": {"notes": ["The anisotropy is not settled, since the spins' response to spin–orbit coupling could not be solved.", "The remaining notes are on the crystal's structure and ground state.", "The magnetic order is undecided, since the lowest states are too close to rank with confidence.", "The ground state's Fermi level lies about 0.8 eV above a gap of about 2.5 eV, with 1 electron between them for every 12 atoms.", "The crystal comes out as a metal with its U, which suits insulators: a U favours moments, and an order of charges or orbitals that would open a gap can be missed."]}, "run_times": {"this_calculation": ["r²SCAN single point with force-theorem magnetic anisotropy, stopped by an error (12 atoms, 196 k-points, spin-polarised): 78 s on 16 vCPUs (Intel Xeon)."]}}